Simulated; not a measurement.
{"formula": "HfCoRuGa", "space_group": "F-43m", "property": "plasma frequency and Fermi velocity", "method": {"name": "r²SCAN", "program": "The DFT code and BoltzTraP2 26.3.1", "known_error": "In our tests on 28 metals, its plasma frequencies missed the measured ones by 13% in the median and were mostly too high, most of all in the magnets Fe and FeSn, at 1.7 and 2.6 times the measured."}, "notes": ["BoltzTraP2 interpolated the bands from 752 irreducible k-points. The sums over the Fermi surface are at 300 K, without spin–orbit coupling. The plasma frequency is Drude's, unscreened. All electrons are taken to have one mean free path λ, which isn't calculated. Correlations that make electrons heavier are left out.", "The remaining notes are on the crystal's structure and ground state.", "r²SCAN puts the magnetic metals Cr, Fe and Co too low in energy beside many of their compounds, so one that has been made can seem unstable, most of all where that element is among its competing phases."], "caution": "Some of these results are doubtful; see the notes after them.", "values": {"plasma_frequency_eV": 1.31, "rms_fermi_velocity_1e5_m_per_s": 3.34, "resistivity_times_mean_free_path_1e-16_ohm_m2": 109}, "structure": {"cell": {"a": 6.11}, "sites": [["Hf", "4a", 0, 0, 0], ["Co", "4c", 0.25, 0.25, 0.25], ["Ru", "4d", 0.75, 0.75, 0.75], ["Ga", "4b", 0.5, 0.5, 0.5]], "relaxed_in": "r²SCAN", "starting_structure": "a calculated one from the Open Quantum Materials Database"}, "ground_state": {"method": "r²SCAN", "program": "dft", "energy_above_hull_meV_per_atom": 18, "magnetic_order": "none"}, "notes_on_the_results": {"notes": ["On their own k-mesh, these sums have 0.084 states per eV and atom at the Fermi level.", "In this method it has few carriers, whose number rests on a slight overlap of the bands, so these figures are only rough."]}, "run_times": {"this_property": ["r²SCAN single point with band energies, 7 runs (4 atoms, 9×9×9 k-mesh): from 8 s (bands at 56 k-points) to 27 s (bands at 752 k-points) on 4 vCPUs (AMD EPYC), summing to 1.9 min.", "BoltzTraP2, band interpolation and Boltzmann transport, 4 runs (4 atoms, 5 bands): from 5 s (56 irreducible k-points) to 17 s (752 irreducible k-points) on 4 vCPUs (AMD EPYC), summing to 36 s.", "Together these used 9.9 vCPU-minutes."]}}